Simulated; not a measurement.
{"formula": "AgGaS2", "space_group": "I-42d", "property": "relaxed structure and ground state", "method": {"name": "PBE", "program": "dft", "in_general": "The crystal is relaxed with density functional theory in a plane-wave PAW code, using PBE, a GGA functional, with spin. DFT starts from a learned potential's guess (PET-MAD or PET-OMat) where that lies near the starting structure, and from the starting structure too where the guess goes far. A few collinear magnetic orders are tried wherever a moment survives, and the relaxation keeps the starting symmetry unless such an order lowers it. All this is at 0 K, for perfectly ordered crystals, without zero-point energy, spin–orbit coupling, a Hubbard U or long-range dispersion forces."}, "structure": {"cell": {"a": 5.774, "c": 10.621}, "sites": [["Ag", "4a", 0, 0, 0], ["Ga", "4b", 0, 0, 0.5], ["S", "8d", 0.2862, 0.25, 0.125]], "relaxed_in": "PBE", "starting_structure": "a measured one from the Crystallography Open Database", "before_relaxation": {"space_group": "I-42d", "cell": {"a": 5.743, "c": 10.26}, "sites": [["Ag", "4a", 0, 0, 0], ["Ga", "4b", 0, 0, 0.5], ["S", "8d", 0.28, 0.25, 0.125]]}}, "values": {"volume_Å3_per_atom": 22.13, "density_g_per_cm3": 4.53, "formation_energy_eV_per_atom": -0.519, "band_gap_eV": 0.92, "least_direct_gap_eV": 0.92, "magnetic_order": "none"}, "measured": ["Measured at an unlisted temperature: a = 5.743 Å and c = 10.260 Å (Hahn et al., Zeitschrift für anorganische und allgemeine Chemie, 1953; COD 1509348). The relaxed volume is 4.6% larger. In the measured cell, the relaxed fractional coordinates put every atom within 0.04 Å of its measured place."], "notes_on_the_results": {"notes": ["Relaxed AgGaS₂: space group I-42d, 8 atoms in the primitive cell, 22.13 Å³ per atom, 4.53 g/cm³", "Neighbours: Ag has 4 S at 2.56 Å [AgS₄ tetrahedron, angles 106 to 118°]. Ga has 4 S at 2.32 Å [GaS₄ tetrahedron]. S has 2 Ga at 2.32 Å (116° apart) and 2 Ag at 2.56 Å. The shortest Ag–Ag distance is 3.92 Å, Ag–Ga 3.92 Å and Ga–Ga 3.92 Å.", "Formation energy: −0.519 eV per atom, from fcc Ag (space group Fm-3m), α-Ga (space group Cmce) and orthorhombic S₈ (space group Fddd).", "Magnetism: no moments survive from a start with parallel spins.", "Band gap (PBE): 0.92 eV, direct, at Γ."]}, "run_times": {"this_calculation": ["PBE single point, 3 runs (8 atoms): from 4 s (245 k-points) to 23 s (75 k-points, spin-polarised) on 4 vCPUs, summing to 42 s.", "PBE relaxation, 2 runs (8 atoms): 16 s (5×5×5 k-mesh, 2 steps) and 44 s (75 k-points, 6 steps) on 4 vCPUs (Intel Xeon).", "PBE single point with band energies, 2 runs (8 atoms, 147 k-points): 8 s (bands at 3 k-points) and 36 s (bands at 90 k-points) on 4 vCPUs (Intel Xeon).", "Together these used 9.7 vCPU-minutes."]}}